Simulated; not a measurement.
{"formula": "C13H12N2O", "space_group": "P-1", "property": "effective masses", "method": {"name": "r²SCAN+rVV10 without spin–orbit coupling or phonons, as the bare bands' conductivity masses, averaged over each edge's carriers at 300 K", "program": "The DFT code and BoltzTraP2 26.3.1"}, "notes": ["A carrier's mass is the harmonic mean over directions.", "The distance to the next band is the least at one k-point, among the states within 0.1 eV of the edge.", "A density-of-states mass gives the effective density of states at 300 K, and can lie under the conductivity mass where a band isn't parabolic.", "Coordinates of k are in the reciprocal axes of the conventional cell.", "The remaining notes are on the crystal's structure and ground state.", "In a crystal of molecules, the gap in r²SCAN+rVV10 was typically 35 to 45% narrower than by G₀W₀ in our tests."], "structure": {"cell": {"a": 5.826, "b": 7.543, "c": 12.076, "alpha": 97.41, "beta": 93.25, "gamma": 109.04}, "sites": [["C", "2i", 0.0443, 0.0153, 0.2054], ["C", "2i", 0.1399, 0.8734, 0.1721], ["C", "2i", 0.1673, 0.2692, 0.9708], ["C", "2i", 0.1736, 0.9925, 0.852], ["C", "2i", 0.1754, 0.6136, 0.4053], ["C", "2i", 0.1811, 0.5255, 0.2977], ["C", "2i", 0.2841, 0.1371, 0.9408], ["C", "2i", 0.3792, 0.8072, 0.5917], ["C", "2i", 0.3796, 0.353, 0.6747], ["C", "2i", 0.3892, 0.7182, 0.4747], ["C", "2i", 0.3876, 0.2644, 0.568], ["C", "2i", 0.4052, 0.5402, 0.2573], ["C", "2i", 0.4227, 0.4284, 0.1493], ["H", "2i", 0.001, 0.5998, 0.4368], ["H", "2i", 0.0112, 0.4449, 0.2459], ["H", "2i", 0.1382, 0.1282, 0.2741], ["H", "2i", 0.1481, 0.5009, 0.074], ["H", "2i", 0.2079, 0.8348, 0.6003], ["H", "2i", 0.2071, 0.3401, 0.7078], ["H", "2i", 0.2187, 0.1794, 0.5165], ["H", "2i", 0.2573, 0.8856, 0.8293], ["H", "2i", 0.3074, 0.8711, 0.2152], ["H", "2i", 0.3933, 0.7142, 0.6525], ["H", "2i", 0.4538, 0.1493, 0.9873], ["H", "2i", 0.4712, 0.0585, 0.3843], ["O", "2i", 0.4172, 0.6444, 0.8588], ["N", "2i", 0.0371, 0.7325, 0.0868], ["N", "2i", 0.2444, 0.4083, 0.0653]], "relaxed_in": "r²SCAN+rVV10", "starting_structure": "a measured one from the Crystallography Open Database"}, "values": {"electron_mass_mₑ": 4.6, "electron_masses_by_direction_mₑ": {"at 16° from [111]": 3.1, "at 24° from the normal to the bc plane": 5.0, "at 16° from [1−11]": 8.2}, "electron_density_of_states_mass_mₑ": 5.4, "effective_density_of_conduction_states_at_300_K_per_cm3": 3.2e+20, "conduction_bottom_at": "near k = (0.43, 0.12, −0.32)", "distance_to_the_next_conduction_band_eV": 0.06, "hole_mass_mₑ": 20, "hole_masses_by_direction_mₑ": {"at 7° from a": 12, "at 3° from c": 28, "at 4° from the normal to the ac plane": 37}, "hole_density_of_states_mass_mₑ": 11, "effective_density_of_valence_states_at_300_K_per_cm3": 9.7e+20, "valence_top_at": "zone-boundary point k = (0.5, −0.5, 0.5)", "distance_to_the_next_valence_band_eV": 0.01}, "ground_state": {"method": "r²SCAN+rVV10", "program": "dft", "energy_above_hull_meV_per_atom": 161, "magnetic_order": "none"}, "notes_on_the_results": {"notes": ["The remaining notes are on the crystal's structure and ground state.", "Its volume ends 6% smaller than in the measured structure from which it began. The calculation leaves out thermal and zero-point expansion."], "on_the_method": {"known_error": "We have no test on crystals of molecules or on bands as narrow as its electrons' and holes', whose masses depend strongly on the functional, and whose real carriers often hop as small polarons."}}, "run_times": {"this_property": ["r²SCAN+rVV10 single point with band energies, 6 runs (56 atoms, 24 k-points): from 6 s (bands at 2 k-points) to 45 s (bands at 320 k-points) on 16 vCPUs, summing to 2.2 min.", "BoltzTraP2, band interpolation and Boltzmann transport (56 atoms, 6 bands, 363 irreducible k-points): 6 s on 4 vCPUs (Intel Xeon).", "Together these used 35 vCPU-minutes."]}}